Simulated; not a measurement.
{"formula": "Ag3P11", "space_group": "Cm", "property": "Pockels effect", "method": {"name": "r²SCAN perturbation theory for χ⁽²⁾, the Raman tensors, the Born charges and the vibrations at Γ, in a clamped cell at 0 K and at low optical frequency", "program": "The DFT code, with our own scripts for combining those by Veithen, Gonze and Ghosez's formula", "known_error": "In our tests on three crystals whose gaps in r²SCAN are under 1.5 eV, CdSe's r was 0.9 times the measured one, GaAs's 1.4 times, and CuCl's had the wrong sign."}, "notes": ["r is in Voigt's notation, with x along a, y along b and z normal to both. Symmetry gives the entries that aren't listed, and all change sign in the inverted crystal.", "Each largest value is over all polarisations of the light and directions of the field. The field's sense, which isn't given, is the one that makes r positive, and its parts' signs follow that.", "A field E changes the refractive index n by −n³rE/2.", "The electrons' and the ions' parts are given for the six largest entries only."], "structure": {"cell": {"a": 13.049, "b": 7.587, "c": 6.637, "beta": 118.92}, "sites": [["Ag", "2a", 0, 0, 0], ["Ag", "2a", 0.2921, 0, 0.0269], ["Ag", "2a", 0.589, 0, 0.7982], ["P", "2a", 0.0832, 0, 0.7245], ["P", "2a", 0.4917, 0, 0.0485], ["P", "2a", 0.8104, 0, 0.0399], ["P", "4b", 0.0209, 0.2443, 0.5272], ["P", "4b", 0.0802, 0.2713, 0.2622], ["P", "4b", 0.2627, 0.3507, 0.498], ["P", "4b", 0.3333, 0.2775, 0.2676]], "relaxed_in": "r²SCAN", "starting_structure": "a measured one from the Crystallography Open Database"}, "values": {"largest_r_pm_per_V": 1.53, "largest_n3r_pm_per_V": 51.4, "largest_n3r_over_the_permittivity_along_the_field_pm_per_V": 4.64, "of_the_largest_r": {"light_polarised": "at θ = 52° from z and φ = 107° from x", "field": "at θ = 81° from z and φ = 102° from x", "electrons_part_pm_per_V": 1.53, "ions_part_pm_per_V": 0.0, "clamped_permittivity_along_the_field": 11.1, "vibrations_that_give_most": [{"frequency_cm-1": 115, "part_pm_per_V": -0.16, "kinetic_energy": "60% on P and 40% on Ag"}, {"frequency_cm-1": 265, "part_pm_per_V": 0.08, "kinetic_energy": "99% on P"}]}, "r_pm_per_V": {"r42": 1.44, "r23": 1.17, "r33": -1.06, "r62": -0.4, "r21": -0.39, "r11": -0.34, "r51": 0.34, "r13": 0.09, "r31": 0.06, "r53": 0.06}, "electrons_parts_pm_per_V": {"r42": 1.45, "r23": 1.36, "r33": -1.34, "r62": -0.34, "r21": -0.34, "r11": -0.43}, "ions_parts_pm_per_V": {"r42": -0.01, "r23": -0.2, "r33": 0.28, "r62": -0.06, "r21": -0.05, "r11": 0.09}, "refractive_indices_for_light_polarised": {"at θ = 5° from z and φ = 180° from x": 3.168, "along b": 3.265, "at θ = 85° from z and φ = 0° from x": 3.301}}, "ground_state": {"method": "r²SCAN", "program": "dft", "energy_above_hull_meV_per_atom": 0, "magnetic_order": "none"}, "notes_on_the_results": {"notes": ["The electrons' response keeps r²SCAN's own gap, which is about 1.1 eV on its k-mesh, though a mesh can miss the band edges. The cell is clamped, as above its acoustic resonances, so the part that a piezoelectric strain adds is left out.", "The product n³r is largest for about the same light and field as r.", "The ratio of n³r to the clamped permittivity along the field is largest for about the same light and field as r.", "The remaining notes are on the crystal's structure and ground state.", "At its size, the gap in r²SCAN is typically 20 to 40% too narrow, by our tests, and can be under half the real one."]}, "run_times": {"this_property": ["r²SCAN DFPT Raman tensors and χ⁽²⁾ with their ground state (14 atoms, 36 k-points, 252-point k-mesh for the density and further k-points of its own for the field's response): 6.5 min on 16 vCPUs (AMD EPYC).", "r²SCAN DFPT Γ-point phonons, permittivity and Born charges with their ground state (14 atoms, 75 k-points, further k-points of its own for the field's response): 99 s on 16 vCPUs (AMD EPYC).", "Together these used 2.2 vCPU-hours."]}}